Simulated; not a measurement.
{"formula": "CsCoUS3", "space_group": "Cmcm", "property": "magnetic ground state among collinear orders", "method": {"name": "r²SCAN+rVV10", "program": "dft", "known_error": "On compounds of Ce, Yb and the actinides in our tests, it told rightly whether a magnet has a net moment or is an antiferromagnet in 29 of 41, and gave moments to 30 of 43 that have no magnetic order. Its competing phases and elements may have used any of our builds. Put on one zero, their energies agreed within 0.13 meV per atom in nine of ten, but about one magnetic run in fifty ended in another state."}, "notes": ["The moments are spins alone, and a site's is that within a sphere whose radius is about 0.4 of its atom's shortest bond.", "A label such as S1 counts that element's sites, in the structure's order.", "The polarisation is averaged over about 0.1 eV, and is negative since it favours the spin of the negative moments.", "A partly filled 5f shell has several states in r²SCAN, and a calculation can end in one that is up to 0.1 eV per atom above the lowest, with another gap and another ranking of the magnetic orders.", "The moments on uranium are the spins alone, without the orbital moment, which opposes the spin and is usually as large or larger. The real moments on uranium, and their order, may be quite different, or they may vanish.", "The fillings of the 5f orbitals in these states weren't compared, so some of the difference between them may not be a coupling of the spins.", "r²SCAN+rVV10 can give a metal moments that are too large, or that the real one lacks, and can choose the wrong order."], "caution": "Some of these results are doubtful; see the notes after them.", "values": {"magnetic_order": "ferrimagnetic", "kind_of_order_is_decided_in_this_method": false, "net_moment_μB_per_formula_unit": 0.0, "site_moments_μB": {"Co": 1.91, "U": -1.96, "S1": 0.08, "S2": 0.07}, "spin_polarisation_at_fermi_level_percent": -100, "whole_band_gap_of_the_insulating_spin_eV": 2.36, "list_of_orders": [{"order": "spins opposed in all of the Co–U pairs at 3.32 Å, none of the U–U pairs at 5.17 Å and none of the Co–U pairs at 7.41 Å", "energy_meV_per_magnetic_atom": -48}, {"order": "the ground state's order (spins opposed in all of the Co–U pairs at 3.32 Å, none of the U–U pairs at 5.17 Å and all of the Co–U pairs at 7.41 Å)", "energy_meV_per_magnetic_atom": -48}, {"order": "spins opposed in half of the Co–U pairs at 3.32 Å, none of the U–U pairs at 5.17 Å and half of the Co–U pairs at 7.41 Å", "energy_meV_per_magnetic_atom": -23}, {"order": "parallel spins", "energy_meV_per_magnetic_atom": 0}, {"order": "spins opposed in half of the Co–U pairs at 3.32 Å, all of the U–U pairs at 5.17 Å and half of the Co–U pairs at 7.41 Å", "energy_meV_per_magnetic_atom": 1.3}]}, "structure": {"cell": {"a": 3.925, "b": 15.288, "c": 10.338}, "sites": [["Cs", "4c", 0, 0.2652, 0.25], ["Co", "4c", 0, 0.5419, 0.25], ["U", "4a", 0, 0, 0], ["S", "4c", 0, 0.9518, 0.25], ["S", "8f", 0, 0.3834, 0.56]], "relaxed_in": "r²SCAN+rVV10", "starting_structure": "a calculated one from the Alexandria database"}, "ground_state": {"method": "r²SCAN+rVV10", "program": "dft", "energy_above_hull_meV_per_atom": null}, "notes_on_the_results": {"notes": ["Another order lies about as low in the rougher runs, and the net moment is small, so the kind of order isn't decided.", "By their coarse meshes of k-points, the list's energies can be several meV off.", "Spins are opposed in all of the Co–U pairs at 3.31 Å and in none of the Co–Co pairs at 3.93 Å. The pairs that S bridges at over 140° are U–S–U at 5.17 Å (148°), all parallel.", "No state is clearly lower than this one, of those found from 16 collinear starts. The list's distances and energies, per Co or U atom, are from rougher runs with fewer k-points, on the structure relaxed from parallel spins. With the two compared states relaxed and with the full k-points, this state lies 49 meV per Co or U atom below parallel spins. The list leaves out further states.", "It is a half-metal, with its gap in the spin of the positive moments. r²SCAN puts the filled 5f levels of uranium too high and the empty ones too low, which can close a gap, and then makes its magnetic order and spin polarisation unreliable.", "Without a U, r²SCAN+rVV10 can turn an insulating sulfide or selenide with moments into a metal, as r²SCAN did GaV₄S₈ in our tests.", "The states in the list of orders may have different fillings of the f orbitals, and much of their differences in energy may not be a coupling of the spins.", "The d and f electrons can settle in several states here, and a plain start needn't reach the lowest. So after a first relaxation and search of the magnetic orders, the DFT code searched for it, on coarse settings and with no symmetry imposed. The r²SCAN+rVV10 structure and order were then found again, starting from that search's orbitals. A lower state may still exist, as in a larger cell. The starts and orders that this record tells of are the second search's. Each search of the orbitals was also tried with a negligible U, of 10⁻⁶ eV, which can change where it ends. The crystal isn't compared with competing phases, since their orbitals weren't searched in that way. The ground state wasn't run with spin–orbit coupling."]}}